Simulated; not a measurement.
{"formula": "NaAgF5", "space_group": "C2/c", "property": "optical response and colour of a metal", "method": {"name": "r²SCAN", "program": "dft", "known_error": "In our tests on 21 metals, its reflectance near 633 nm missed the measured one by 4 percentage points in the median, but by 19 to 28 in copper, TiN and AuAl₂, and in an earlier test by 38 in VN."}, "notes": ["The spectrum is that of independent particles, without local fields or spin–orbit coupling. The free electrons' damping isn't calculated, but taken as 0.1 eV. The transitions between bands are smeared by 0.1 eV, and their lifetimes, which would smooth peaks and dips, are left out.", "The lowest plasmon is taken as the first energy at which ε₁ rises through zero with an ε₂ under 2, or under 5 if that zero is sharp. The strongest peak of energy loss can lie far higher.", "The remaining notes are on the crystal's structure and ground state.", "The crystal's structure is within 0.1 Å of space group Immm."], "caution": "Some of these results are doubtful; see the notes after them.", "structure": {"cell": {"a": 9.209, "b": 6.368, "c": 8.219, "beta": 116.47}, "sites": [["Na", "4e", 0, 0.4993, 0.25], ["Ag", "4a", 0, 0, 0], ["F", "4e", 0, 0.0015, 0.25], ["F", "8f", 0.0038, 0.3012, 0.001], ["F", "8f", 0.2303, 0.0056, 0.615]], "relaxed_in": "r²SCAN", "starting_structure": "a calculated one from the Alexandria database"}, "values": {"unscreened_plasma_energy_of_free_electrons_eV": 2.77, "least_unscreened_plasma_energy_over_polarisations_eV": 0.08, "polarisation_of_plasmon_and_onset": "in the direction in which the crystal conducts best", "lowest_plasmon_eV": 3.75, "interband_onset_eV": 17.79, "width_of_clear_window_above_plasmon_eV": 14.04, "reflectance_percent": {"450 nm": 36, "550 nm": 38, "633 nm": 39, "650 nm": 39}, "permittivity_at_633_nm": {"ε1": 1.7, "ε2": 0.38}, "interband_ε2": {"0.5 eV": 0.0, "0.75 eV": 0.0, "1 eV": 0.1, "1.25 eV": 0.29, "1.5 eV": 0.25, "2 eV": 0.31, "3 eV": 2.0, "5 eV": 1.5}, "colour_CIELAB": {"L*": 68, "a*": -1, "b*": 3, "C*": 3}, "sunlight_absorbed_by_an_opaque_piece_percent": 62, "daylight_through_a_10_nm_film_percent": 82, "width_of_hyperbolic_range_eV": 3.1, "absorption_of_a_small_sphere_in_water_um2_per_um3": {"400 to 700 nm": 34, "700 to 1350 nm": 2.3}, "mean_interband_ε2_from_800_to_2500_nm": 0.13}, "ground_state": {"method": "r²SCAN", "program": "dft", "energy_above_hull_meV_per_atom": 19, "magnetic_order": "none"}, "notes_on_the_results": {"notes": ["A reflectance is a flat surface's at normal incidence, and the colour is that of its mirror reflection in daylight. They and ε are means over polarisations. The film is free-standing, and the sunlight is AM1.5G. The sphere is far smaller than the wavelength, and a value for a range is a mean over photon energy.", "The crystal is so anisotropic that the film is calculated from the whole tensor of ε, and not from its mean. The film's value is the daylight that passes through flat grains which are much wider than the wavelength, averaged over all their orientations, for unpolarised light that falls face on. A single crystal 10 nm thick would pass 54 to 92%, depending on its orientation. A film whose grains are far smaller than its thickness would pass 77%, by Bruggeman's effective medium. We haven't tested either model of the grains against a measured film, and grains of a size between them can give a value outside both.", "The free electrons' plasma energy is 2.77 eV (4.8 along c, 0.4 along b and 0.1 perpendicular to the bc plane). The plasmon is given for light polarised in the direction in which the crystal conducts best. With the transitions between bands, the lowest plasmon lies at 3.75 eV, where that polarisation's ε₁ rises through zero and ε₂, with the free electrons' part, is 0.35.", "Up to 8 eV, the mean ε₂ of the transitions between bands has local peaks of 3.7 at 3.5 eV and 7.6 at 4.6 eV. For light polarised in the direction in which the crystal conducts best, the ε₂ of the transitions between bands first reaches 1 at 17.79 eV. It stays under 1 from the plasmon up to 17.79 eV, which is a clear window of 14.04 eV.", "At 633 nm, by axis, ε is −4.1 + 0.48i along c, 4.3 + 0.13i perpendicular to the bc plane and 5.0 + 0.54i along b. Depending on the polarisation, the reflectance runs from 12 to 91%, a contrast of 79 points.", "Between 0.5 and 5 eV, a small sphere of it in water absorbs with its most prominent peak at 2.05 eV, where its cross-section for each volume is 148 μm² per μm³ and ε is −3.5 + 0.50i for the polarisation that absorbs most. The sphere's plasmon needs ε₁ near −3.5 and a small ε₂.", "From 0.3 eV, the lowest energy that is looked at, to 3.40 eV the crystal is hyperbolic: ε₁ is negative for one polarisation and positive for another, and in both larger in size than ε₂. The loss matters least at 1.64 eV, where ε is −6.7 + 0.69i along c and 4.0 + 0.11i perpendicular to the bc plane. Its upper end is set by the negative ε₁, and just beyond it ε is −0.30 + 0.30i along c. The next widest such range is from 4.83 to 6.23 eV.", "Its free electrons move almost only along one direction. Such a metal often opens a gap by a Peierls distortion, which needs a larger cell or less symmetry than the relaxation allows.", "The remaining notes are on the crystal's structure and ground state.", "The crystal's relaxation moved far from the starting structure.", "The ground state's bands, in r²SCAN, touch or overlap only slightly, and that functional can close a real gap."]}, "run_times": {"this_property": ["r²SCAN single point with independent-particle optics (14 atoms, 300 k-points, 150-point k-mesh for the optics, 130 bands, k·p interpolation between the k-points): 68 s on 16 vCPUs (Intel Xeon)."]}}